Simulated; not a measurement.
{"formula": "YAsSe", "space_group": "I4/mmm", "property": "orbital make-up of the electronic states", "method": {"name": "r²SCAN, with Löwdin's projections of the states", "program": "our DFT code", "known_error": "In our tests on 61 crystals, our DFT code and VASP agreed within 0.05 eV on a centre and 1 point on a share nine times in ten, but another choice of orbitals often changes a share by 10 to 60% of itself, and typically moves a centre by 0.1 eV, or by 0.3 for an early metal's d and 0.7 for a metal's p."}, "notes": ["Our DFT code projects the states on free atoms' orbitals, made orthogonal by Löwdin's method, and our own script averages over energy, so counts and shares are approximate.", "A shell's centre is the mean energy of the middle 80% of its filled states, over all its element's atoms, and its marks are the means around their 10% and 90% points. Its count includes its share of the bonds, so a formally empty shell has one too.", "Energies are from the Fermi level, and states are counted down to −17 eV. A shell may have gaps between its marks, so its centre is a mean and needn't be a level. Weight in a distant band can pull a mark far out, and the centre too.", "Densities of states are of both spins, and are converged to about 5%, except beside narrow peaks and in dips. Those at the Fermi level are averaged over about 0.1 eV, so beside a steep edge they take in its tail.", "The rest of the states lies in shells that aren't named, such as most elements' outer s, or in no orbital, as between the atoms. Most metals' empty p shells aren't projected on, so their neighbours' counts and shares take in part of that weight.", "The d shell of Y is wide enough to take in part of the neighbours' states, so its weight in the filled states and at the Fermi level can be too high.", "These states are calculated without spin–orbit coupling, which would split Se 4p."], "caution": "The crystal's structure or ground state is in some doubt; see the notes after the results.", "values": {"filled_shells": {"Y 4d": {"electrons_per_atom": 1.9, "centre_eV": null, "lower_mark_eV": null, "upper_mark_eV": -0.9}, "As 4s": {"electrons_per_atom": 1.7, "centre_eV": -10.52, "lower_mark_eV": -12.9, "upper_mark_eV": -5.2}, "As 4p": {"electrons_per_atom": 3.4, "centre_eV": -2.83, "lower_mark_eV": null, "upper_mark_eV": -0.7}, "Se 4p": {"electrons_per_atom": 4.6, "centre_eV": -2.53, "lower_mark_eV": -4.2, "upper_mark_eV": -1.0}}, "states_at_the_fermi_level_per_eV_per_atom": 0.12, "mean_states_per_eV_per_atom_in_ranges_from_the_fermi_level": {"−1.5 to 0 eV": 0.52, "−0.3 to 0 eV": 0.27, "0 to 0.3 eV": 0.064, "0 to 1.5 eV": 0.11}, "shares_at_the_fermi_level_percent": {"As 4p": 54, "Se 4p": 26, "Y 4d": 10, "As 4s": 7, "the rest": 3}, "states_at_the_fermi_level_per_eV_per_atom_of_its_element": {"Y 4d": 0.036, "As 4s": 0.025, "As 4p": 0.2, "Se 4p": 0.096}}, "structure": {"cell": {"a": 3.897, "c": 17.649}, "sites": [["Y", "4e", 0, 0, 0.1398], ["As", "4c", 0, 0.5, 0], ["Se", "4e", 0, 0, 0.3122]], "relaxed_in": "r²SCAN", "starting_structure": "a calculated one from the Alexandria database"}, "ground_state": {"method": "r²SCAN", "program": "our DFT code", "energy_above_hull_meV_per_atom": 39, "magnetic_order": "none"}, "notes_on_the_results": {"notes": ["Part of Y 4d lies far down, among the s bands, which pull its lower mark down to −11.2 eV, and can pull its centre too, which comes out at −3.27 eV, so neither is given as a value.", "Part of As 4p lies far down, among the s bands, which pull its lower mark down to −7.1 eV, so that isn't given as a value.", "Within 1.5 eV of the Fermi level the density of states, per eV and atom and averaged over about 0.1 eV, is highest (0.92) at the lower end of that range. Within 1.5 eV of the Fermi level it is lowest (0.055) at +0.10 eV.", "The remaining notes are on the crystal's structure and ground state.", "The crystal lies 39 meV per atom above another structure of this formula, one from the Materials Project in space group Pnma."]}, "run_times": {"this_property": ["Our DFT code, r²SCAN single point with density of states (6 atoms, 9×9×9 k-mesh, 17×17×17 k-mesh for the density of states): 17 s on 16 vCPUs (Intel Xeon)."]}}